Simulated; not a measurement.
{"formula": "ScZr2Ge2", "space_group": "P4/mbm", "property": "a calculation that gave no result", "of": {"calculation": "magnetocrystalline anisotropy", "settings": {"functional": "r2SCAN", "self-consistent": false}}, "method": {"name": "magnetocrystalline anisotropy, for the crystal as relaxed in r²SCAN", "program": "dft"}, "caution": "The crystal's structure or ground state is in some doubt; see the notes after the results.", "structure": {"cell": {"a": 7.183, "c": 3.795}, "sites": [["Sc", "2a", 0, 0, 0], ["Zr", "4h", 0.1664, 0.6664, 0.5], ["Ge", "4g", 0.3677, 0.8677, 0]], "relaxed_in": "r²SCAN", "starting_structure": "a calculated one from the Alexandria database"}, "ground_state": {"method": "r²SCAN", "program": "dft", "energy_above_hull_meV_per_atom": 40, "magnetic_order": "ferromagnetic"}, "notes_on_the_results": {"notes": ["The anisotropy is not settled, since the spins' response to spin–orbit coupling could not be solved.", "The remaining notes are on the crystal's structure and ground state.", "DFT often gives a metal weak moments that the real one lacks, so this one's may not be real."]}, "run_times": {"this_calculation": ["r²SCAN single point with force-theorem magnetic anisotropy, stopped by an error (10 atoms, 250 k-points, spin-polarised): 32 s on 16 vCPUs (AMD EPYC)."]}}